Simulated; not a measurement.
{"film": "Ru", "face": "Ru(0001)", "precursor": "Ru(CO)5", "co_reactants": ["HCOOH"], "about": "A calculated cycle of thermal atomic layer deposition (ALD), in growth on one face of the film itself, so it says nothing of nucleation on another material. Its values are calculated, and use a measurement only where they say so. The precursor and the process may never have been tried, and volatility wasn't calculated. * marks an adsorbed species, (g) a gas and (s) a solid. Formulas show which atoms are joined, and no multiple bonds.", "caveat": "In rev-vdW-DF2's tests of this slab with Cl, CO and an adatom, a finer k-mesh than the energies' moved an energy of adsorption by up to 0.01 eV (0.5%), a wider cell (where the site was the same) by 0.01 eV (0.6%), and more held layers by 0.07 eV (3.3%), where the percentages are of those energies' mean size.", "series": ["Thermal ALD on Ru(0001) with HCOOH, in which the metal's precursor changes", "Thermal ALD on Ru(0001) from Ru(CO)5, in which the co-reactant changes", "Thermal ALD from Ru(CO)5 and HCOOH, in which the film or its face changes"], "conditions": "Ru(CO)5 at 10 Pa for 2 s, then HCOOH at 100 Pa for 10 s, each followed by 5 s in vacuum.", "method": {"slab": "The slab was cut from the crystal at rev-vdW-DF2's lattice (a = 2.711, c = 4.276 Å), and is 6.4 Å thick, with its lowest 50% of atoms held.", "dft": "Plane-wave PAW DFT in our DFT code. Each adsorbed fragment and each step was calculated alone on a slab about 11 to 14 Å wide. Learned potentials proposed poses and paths, and rev-vdW-DF2 gave the structures and the adsorbates' harmonic vibrations. r²SCAN+rVV10, optB88-vdW and RPBE are single points on those. optB88-vdW is close kin to rev-vdW-DF2, so their agreement shows little. RPBE has no dispersion, and can leave a molecule unbound on those structures, which acts as a false barrier to its landing, so its kinetics means little for bulky precursors.", "network": "The steps were listed by rule: the loss of each ligand, the scissions of small fragments, chosen transfers of H and of ligands, and the ways to volatile products. A step outside that list may be faster. A metal complex or silane that any of our cycles doses is taken only in the pose in which it lands, even where a step makes it on the face. Some have a form that is lower by 0.2 to about 2 eV, so such a step can be far too slow. No step here joins C* to C2*, which can matter. ", "rates": "Harmonic transition-state theory, on the adsorbates' own modes less a saddle's lowest, with those under 50 cm⁻¹ raised to that, and ideal gases with their full entropy. There's no tunnelling, and equivalent paths count once. Diffusion and a molecule's landing in its adsorbed state are assumed to have no barrier. An atom joins or leaves a solid, with no barrier, as a bare adatom. On a flat face a lone one usually lies well above the solid, so the last ligand may leave more easily at a real step or island. A metal atom can also do so with one of the face's O, as at a kink, and in a further run with one halogen. Either can give etching, which may or may not be real. Where DFT's layers of a compound film's own elements, or of Al or Zn, gather into islands, atoms also pass straight between those and the solids, which can speed etching as well as growth, though a step's values are a lone adatom's. Other atoms first have to leave theirs.", "simulation": "Our own mean-field rate equations, with 15 sites a nm² and nothing fitted to measurements, ran from the clean face for up to 100 cycles. Residues can go on building up for thousands, so even a growth that isn't marked as still changing may later fall, or stop. By-products never return, one with a metal, Si or B but no C or H leaves no faster than its vapour pressure in that functional allows (where it isn't also a reactant, and the calculated solids and 100 Pa of O2 can make it up; RPBE's is often many powers of ten above the others', and can give false etching), and the face keeps its structure. In a cycle, residues stay on top and block the face, and a solid that their chemical potentials favour is only noted. The precursor was also run by itself, on the steps that all its cycles on this face share, and once more with its metal's carbides, nitrides, oxides and phosphides free to grow and one atomic layer of the film within reach. Any carbon of its own can also become graphite, with no barrier, in a third such run, and in no other. In those three its own O, and its N except on a nitride, are crowded as its other fragments are. No other solid has a surface of its own, so the model can miss the growth of an oxide that ends a real window. The cycles ended sooner only where they repeated exactly, or were very slow to integrate. Any others are marked as still changing if their deposit varied by over 5% plus 0.005 atoms a nm² in the last 30, unless they swing. A swing's mean can depend on the time steps. Bare foreign adatoms that are under 1e-20 a site name no solid, unless the face also holds islands of them, or bare carbon chains.", "crowding": "A fragment's binding weakens as in DFT's layers of it, or of one with the same two or more atoms other than H, and steeply beyond the densest, which a small cell can make too sharp for a large ligand. Any other, and NH3, is raised by the layer's spreading pressure times its van der Waals footprint, and if it's volatile by at most its binding. Any attraction in DFT's layers is left out, unless single atoms gather into islands. A gas with a calculated vapour pressure counts as volatile above 1e-4 Pa, a sharp switch that can itself start or stop the growth. Only this cycle's own layers lend their curves, so another cycle on this face may crowd the same fragment differently. A molecule that may lie on top of the layer takes almost no room, so one that evaporates slowly can pile up past a layer. A metal complex's saddle is raised as its reactants are, and any other by the mean of its two sides. There are no hydrogen bonds between unlike species, so NH3 and H2O are hindered too much. In 5678 of our rev-vdW-DF2 calculations of a fragment or a saddle in a layer of another, made after this rule was chosen, the mean rise was 0.52 eV, and 0.80 eV by this rule, whose mean error was 0.50 eV (77% of the rises' mean size). 40% of those layers were of O, CO, Cl or F, and 75% on pure metals. A full layer can jam, since a step's products need their whole size in it, which can give a false lack of growth. Growth can be very sensitive to those sizes: making one residue 7% smaller cut one cycle's a hundredfold, and giving fragments that differ only in H their own sizes, in place of one, moved some onsets by over 200 K, in several functionals alike. The model also assumes that H crowds only H, that bare metal atoms crowd only each other, that a co-reactant's own O, N, halogen, Si, B, Al or Zn species crowd only each other (but for O beside a halide or oxide precursor), and that all the rest crowd each other. In DFT's layers those groups do crowd each other. The assumption stands in for a real layer's defects and for reactions on top of it, so the groups' amounts can add up to more than a real face holds. One further run has a single group."}, "checks_against_measurements": ["This model missed our pass mark against published processes (70% of each outcome right, and temperatures within 50 K, better than guessing their median and 75% in order). So did an earlier version, whose cases guided its changes. It ran at its own doses, on flat faces, and is fitted to no case, but wasn't built blind to any. Growth counted, self-limited or not, at any temperature that the paper tried, unless one foreign solid stayed favoured. The figures are rev-vdW-DF2's. Its new cases are too few for a pass. Of 6 processes that grew the metal, it grew it in 3, but all of those are just old cases with one more dose. In 6 that grew an oxide or a nitride, it grew no metal, but nothing else either. For 7 precursors, its temperatures of decomposition were a mean 219 K from the published ones (42% of the absolute temperature; +162 K with its sign), or 120 K (23%; +40 K) if their carbon can become graphite, against 85 K for guessing their median. Many of the published ones are only upper bounds, and one is disputed. On the old cases, which are no test of the changes, it grew the metal in 19 of the 24 that did (RPBE in 4, and rev-vdW-DF2 in 2 if every adsorbate crowds every other), and wrongly in 3 of the 11 that didn't. It was off by 78 K (16%; +58 K) in 18 lowest reported temperatures of growth, against 47 K for guessing, and by 267 K (50%; +255 K) in 8 of decomposition, or 126 K (24%; +37 K) with graphite, against 86 K. Temperatures outside 50 to 650 °C count as those ends, and without graphite 9 of the 15 precursors didn't decompose below 650 °C. Most of the processes that grew the metal burn the ligands of Ru, Rh or Ir, and none confirms the model's growth from a chloride, or of a silicide or an aluminide.", "Against the tabulated enthalpies of 26 whole reactions of 12 precursors (halides, carbonyls and RuO₄), for each molecule of precursor, the mean absolute error was 1.57 eV (47% of the mean size) in rev-vdW-DF2, 1.59 (47%) in r²SCAN+rVV10, 1.94 (57%) in optB88-vdW and 1.76 (52%) in RPBE. Every one was too far uphill in every method, so the methods' spread doesn't show this error. VASP repeated three of them in all but RPBE, and was a further 0.05 to 0.36 eV uphill (2% to 13% of the error). In rev-vdW-DF2, 93 differences between them of over 0.3 eV (5.1 on average) were 15% off, and 95% had the right sign. So rev-vdW-DF2 missed our pass mark (0.5 eV and 15%). For 3 that burn two precursors' ligands, the mean absolute error was 5.53 eV (8.9% of the mean size) in rev-vdW-DF2, 4.46 (7.1%) in r²SCAN+rVV10, 5.67 (9.1%) in optB88-vdW and 4.88 (7.8%) in RPBE. So rev-vdW-DF2 missed our pass mark (the same).", "Against 15 barriers of small molecules on Ru, Rh, Ir and NiAl, derived from measurements (three are those of functionals that match molecular beams, one of them RPBE), the mean absolute error was 0.41 eV (46% of the mean size) in rev-vdW-DF2, 0.50 (55%) in r²SCAN+rVV10, 0.35 (39%) in optB88-vdW and 0.16 (18%) in RPBE. On average rev-vdW-DF2 put the 7 from the gas 0.56 eV (77%) too low, the 5 splittings on the surface 0.29 eV (31%) too low and the 3 recombinations 0.28 eV (22%) too high. In rev-vdW-DF2, 29 differences between them of over 0.2 eV (0.87 on average) were 58% off, and 86% had the right sign. So rev-vdW-DF2 missed our pass mark (0.2 eV and 25%, with differences under 50% off and 85% right in sign). RPBE met it. Trends between faces are barely tested. No measured case had a halogen, a precursor or a large ligand, or was on Mo or a silicide.", "Against 9 binding energies of H, O and small molecules on Ru, Rh and Ir, derived from measurements, the mean absolute error was 0.33 eV (29% of the mean size) in rev-vdW-DF2, 0.49 (43%) in r²SCAN+rVV10, 0.33 (29%) in optB88-vdW and 0.29 (25%) in RPBE. In rev-vdW-DF2, all of them were too strong. RPBE's error is mostly that of NH₃ and two alkanes, which it binds too weakly or not at all. In rev-vdW-DF2, 7 differences between them of over 0.2 eV (0.61 on average) were 25% off, and 100% had the right sign. So rev-vdW-DF2 missed our pass mark (0.2 eV and 25%, with differences under 50% off and 85% right in sign). Trends between faces are barely tested. No measured case had a halogen, a precursor or a large ligand, or was on Mo or a compound."], "this_network": {"fragments": 40, "steps": {"with a saddle": 63, "with no saddle on their lowest proposed path": 2, "with an estimated top": 1}, "layers": 11}, "how_steps_are_given": "Each functional's list is the reaction energy and the barrier (electronic, in eV), and log10 of the rate constant per second at 200, 300 and 400 °C. All are for the bare face, and count from reactants that lie apart, so crowding changes them. A rate is the constant times each reactant's coverage, and a landing's is for one site at its dose's pressure. The bonds and the prefactor are rev-vdW-DF2's, and the prefactor goes with the electronic barrier at 300 °C. The lists of fastest steps rank only scissions, chosen transfers and desorption, and not additions or most other reverse steps, which may be faster.", "cycle": {"simulation": "rev-vdW-DF2's at 75 °C", "outcome": "unlimited growth", "its last cycle's balance for each Ru atom, to two figures, without traces but with side reactions, which an endless supply of gas can make huge": "Ru(CO)5(g) + 17 HCOOH(g) → Ru(s) + 16 CO2(g) + 5.9 CO(g) + 16 H2(g) + 0.89 H2O(g)", "route": "One closed route along that cycle's net flows, for one unit of Ru. Others run beside it, so its net reaction needn't be the balance. On balance this route takes up no HCOOH.", "net": {"reaction": "Ru(CO)5(g) → Ru(s) + 5 CO(g)", "electronic energy, and free energy at 200, 300 and 400 °C with each gas at 1 bar, in eV": {"rev-vdW-DF2": [3.42, 0.5, -0.06, -0.6], "r²SCAN+rVV10": [3.63, 0.71, 0.15, -0.39], "optB88-vdW": [3.33, 0.4, -0.15, -0.7], "RPBE": [3.18, 0.25, -0.3, -0.85]}, "agreement": "The functionals disagree on the sign at 300 °C, where they differ by up to 0.45 eV, or 273% of its mean size.", "by_other_methods": {"about": "Enthalpy at 298 K, partly from measurement. The gases and the solid's free atoms are in each method, in Gaussians, with rev-vdW-DF2's vibrations. The atoms condense by their elements' measured enthalpies of sublimation (CRC Handbook, 2000), and a compound forms from its elements in rev-vdW-DF2. It has no spin–orbit coupling, whose lowering of a heavy atom would put deposition further downhill. No rate or simulation uses it. Against the tabulated enthalpies of 12 reductions of gaseous halides and oxides by H₂, the mean absolute error was 0.46 eV (20% of the mean size) in ωB97M-V, 0.55 (23%) in ωB97M(2) and 0.35 (15%) in CCSD(T). So ωB97M-V missed our pass mark (0.5 eV and 15%). On the 26 reactions by which the slabs' methods were checked, the mean absolute error was 0.72 eV (21% of the mean size) in ωB97M-V, 0.85 (25%) in ωB97M(2) and 0.32 (9.4%) in CCSD(T). On the 3 that burn ligands, the mean absolute error was 1.68 eV (2.7% of the mean size) in ωB97M-V, 1.68 (2.7%) in ωB97M(2) and 0.32 (2.1%) in CCSD(T) (on the 1 that gave a value). No scored case had Rh or Ir.", "enthalpy_at_25_°C_eV": {"CCSD(T)": 1.84, "ωB97M-V": 1.41, "ωB97M(2)": 2.31}}}, "doses": [{"dose": "Ru(CO)5", "sum": "Ru(CO)5(g) → Ru(s) + 5 CO(g)", "steps": [{"step": "Ru(CO)5(g) → Ru(CO)5*", "rev-vdW-DF2": [-4.55, 0.0, 3.7, 3.7, 3.6], "r²SCAN+rVV10": [-5.32, 0.0, 3.7, 3.7, 3.6], "optB88-vdW": [-4.32, 0.0, 3.7, 3.7, 3.6], "RPBE": [-2.15, 0.0, 3.7, 3.7, 3.6]}, {"step": "Ru(CO)5* → Ru(CO)4* + CO*, with no saddle by assumption", "note": "Many starts of Ru(CO)5* fell apart as they relaxed on the learned potential PET-MAD, so the simulation lets it split and rejoin with no saddle, beside any path that has one. DFT didn't test that.", "reaction_energy_eV": {"rev-vdW-DF2": -0.22, "r²SCAN+rVV10": -0.18, "optB88-vdW": -0.19, "RPBE": -0.45}}, {"step": "Ru(CO)4* → Ru(CO)3* + CO*", "rev-vdW-DF2": [-0.49, 0.24, 11.0, 11.5, 11.9], "r²SCAN+rVV10": [-0.46, 0.36, 9.8, 10.5, 11.0], "optB88-vdW": [-0.59, 0.1, 12.5, 12.8, 12.9], "RPBE": [-0.72, 0.0, 13.0, 13.1, 13.1], "bonds_at_the_saddle": "Ru–O 2.75 Å", "log10_prefactor": 13.6}, {"step": "Ru(CO)3* → Ru(CO)2* + CO*", "note": "Its top isn't a converged saddle, but is held where a learned potential's was.", "rev-vdW-DF2": [-0.11, 0.21, 11.0, 11.3, 11.6], "r²SCAN+rVV10": [-0.18, 0.24, 10.7, 11.1, 11.4], "optB88-vdW": [-0.08, 0.23, 10.8, 11.2, 11.5], "RPBE": [-0.05, 0.26, 10.4, 10.9, 11.2], "log10_prefactor": 13.2}, {"step": "Ru(CO)2* → Ru(CO)* + CO*", "rev-vdW-DF2": [0.18, 0.41, 9.1, 9.9, 10.5], "r²SCAN+rVV10": [0.25, 0.51, 8.0, 9.0, 9.7], "optB88-vdW": [0.07, 0.33, 10.0, 10.6, 11.1], "RPBE": [-0.23, 0.13, 12.1, 12.4, 12.6], "bonds_at_the_saddle": "Ru–O 3.27 Å", "log10_prefactor": 13.5}, {"step": "Ru(CO)* → Ru* + CO*", "rev-vdW-DF2": [-0.19, 0.27, 10.0, 10.5, 10.9], "r²SCAN+rVV10": [-0.21, 0.27, 9.9, 10.5, 10.8], "optB88-vdW": [-0.22, 0.26, 10.1, 10.5, 10.9], "RPBE": [-0.22, 0.31, 9.6, 10.2, 10.6], "bonds_at_the_saddle": "Ru–C 2.84 Å", "log10_prefactor": 12.9}, {"step": "CO* → CO(g)", "times": "5", "rev-vdW-DF2": [2.03, 2.03, -5.3, -1.7, 0.8], "r²SCAN+rVV10": [2.22, 2.22, -7.3, -3.4, -0.6], "optB88-vdW": [1.99, 1.99, -4.8, -1.3, 1.1], "RPBE": [1.65, 1.65, -1.2, 1.7, 3.7], "log10_prefactor": 16.2}, {"step": "Ru* → Ru(s)", "reaction_energy_eV": {"rev-vdW-DF2": -1.34, "r²SCAN+rVV10": -1.37, "optB88-vdW": -1.26, "RPBE": -1.24}}]}]}, "competing_reactions": {"fastest_steps_of_each_reactant_and_ligand": {"Ru(CO)5*": [{"step": "Ru(CO)5* → Ru(CO)4* + CO*", "rev-vdW-DF2": [-0.22, 0.04, 12.5, 12.6, 12.6], "r²SCAN+rVV10": [-0.18, 0.08, 12.0, 12.2, 12.3], "optB88-vdW": [-0.19, 0.01, 12.8, 12.8, 12.8], "RPBE": [-0.45, 0.0, 13.0, 13.1, 13.1], "bonds_at_the_saddle": "Ru–O 2.89 Å", "log10_prefactor": 12.9}, {"step": "Ru(CO)5* → Ru(CO)5(g)", "rev-vdW-DF2": [4.55, 4.55, -28.8, -20.4, -14.5], "r²SCAN+rVV10": [5.32, 5.32, -37.0, -27.1, -20.2], "optB88-vdW": [4.32, 4.32, -26.4, -18.4, -12.8], "RPBE": [2.15, 2.15, -3.3, 0.7, 3.5], "log10_prefactor": 19.6}], "HCOOH*": [{"step": "HCOOH* → HCOO* + H*", "rev-vdW-DF2": [-1.07, 0.31, 11.7, 12.0, 12.2], "r²SCAN+rVV10": [-1.23, 0.32, 11.6, 11.9, 12.1], "optB88-vdW": [-1.06, 0.33, 11.6, 11.9, 12.1], "RPBE": [-0.86, 0.39, 10.9, 11.4, 11.7], "bonds_at_the_saddle": "O–H 1.45 Å", "log10_prefactor": 14.7}, {"step": "HCOOH* → COOH* + H*", "rev-vdW-DF2": [-0.73, 0.22, 10.9, 11.1, 11.2], "r²SCAN+rVV10": [-0.86, 0.06, 12.6, 12.6, 12.5], "optB88-vdW": [-0.64, 0.34, 9.6, 10.1, 10.4], "RPBE": [-0.55, 0.55, 7.4, 8.3, 8.8], "bonds_at_the_saddle": "C–H 1.35 Å", "log10_prefactor": 13.1}, {"step": "HCOOH* → HCO* + OH*", "rev-vdW-DF2": [-0.51, 0.26, 9.7, 10.1, 10.4], "r²SCAN+rVV10": [-0.65, 0.23, 10.1, 10.4, 10.7], "optB88-vdW": [-0.46, 0.25, 9.8, 10.2, 10.5], "RPBE": [-0.05, 0.57, 6.5, 7.4, 8.1], "bonds_at_the_saddle": "C–O 1.95 Å", "log10_prefactor": 12.4}, {"step": "HCOOH* → HCOOH(g)", "rev-vdW-DF2": [0.84, 0.84, 8.0, 9.4, 10.4], "r²SCAN+rVV10": [1.02, 1.02, 6.1, 7.8, 9.0], "optB88-vdW": [0.86, 0.86, 7.7, 9.2, 10.2], "RPBE": [0.19, 0.19, 13.0, 13.1, 13.1], "log10_prefactor": 16.8}], "CO*": [{"step": "CO* → CO(g)", "values": "as above"}, {"step": "CO* → C* + O*", "rev-vdW-DF2": [-0.25, 2.03, -8.7, -5.1, -2.5], "r²SCAN+rVV10": [-0.44, 2.07, -9.1, -5.4, -2.8], "optB88-vdW": [-0.18, 2.13, -9.8, -5.9, -3.2], "RPBE": [0.21, 2.42, -12.9, -8.5, -5.4], "bonds_at_the_saddle": "C–O 1.77 Å", "log10_prefactor": 12.8}]}, "the_precursor_alone": {"about": "One dose and purge of the precursor on the clean face at 400 °C, in rev-vdW-DF2's simulation.", "gases_given_off_less_taken_up_per_nm2": {"CO(g)": 650000, "Ru(CO)5(g)": -130000}, "left_on_each_nm2": {}, "one_of_its_routes": "Ru(CO)5(g) → Ru(s) + 5 CO(g)", "steps": [{"step": "Ru(CO)5(g) → Ru(CO)5*", "values": "as above"}, {"step": "Ru(CO)5* → Ru(CO)4* + CO*, with no saddle by assumption", "values": "as above"}, {"step": "Ru(CO)4* → Ru(CO)3* + CO*", "values": "as above"}, {"step": "Ru(CO)3* → Ru(CO)2* + CO*", "values": "as above"}, {"step": "Ru(CO)2* → Ru(CO)* + CO*", "values": "as above"}, {"step": "Ru(CO)* → Ru* + CO*", "values": "as above"}, {"step": "CO* → CO(g)", "times": "5", "values": "as above"}, {"step": "Ru* → Ru(s)", "values": "as above"}]}, "by_thermodynamics": {"about": "Each reactant's most favourable overall reaction by itself or with the film, whatever its rate, among the calculated solids and this network's gases, by rev-vdW-DF2's free energy at 300 °C.", "Ru(CO)5": {"reaction": "Ru(CO)5(g) → Ru(s) + 5/2 C(s) + 5/2 CO2(g)", "electronic energy, and free energy at 200, 300 and 400 °C with each gas at 1 bar, in eV": {"rev-vdW-DF2": [-2.92, -3.33, -3.42, -3.5], "r²SCAN+rVV10": [-3.01, -3.42, -3.51, -3.6], "optB88-vdW": [-2.74, -3.15, -3.24, -3.33], "RPBE": [-2.17, -2.57, -2.67, -2.75]}, "agreement": "The functionals agree on the sign at 300 °C, where they differ by up to 0.84 eV, or 26% of its mean size."}, "HCOOH": {"reaction": "HCOOH(g) → 3/4 CO2(g) + 1/4 CH4(g) + 1/2 H2O(g)", "electronic energy, and free energy at 200, 300 and 400 °C with each gas at 1 bar, in eV": {"rev-vdW-DF2": [-0.48, -0.78, -0.84, -0.9], "r²SCAN+rVV10": [-0.51, -0.81, -0.87, -0.93], "optB88-vdW": [-0.5, -0.8, -0.86, -0.92], "RPBE": [-0.62, -0.92, -0.98, -1.04]}, "agreement": "The functionals agree on the sign at 300 °C, where they differ by up to 0.14 eV, or 16% of its mean size."}}, "decomposition_in_the_gas": {"method": "Single points in Gaussian bases in our DFT code, on PBE0-D3(BJ) structures, for the single steps that a search with the learned potential OrbMol-v2 found likeliest. Saddles have transition-state theory's rates, and bonds that break without one a ceiling, from rejoining at every collision. The rates are for 10 Pa of the vapour in 100 Pa of N2, and are forward ones alone, so less is lost where the products rejoin. Surfaces, chains and routes of several steps aren't counted, and can be far faster. Against 5 measured rates of silanes' and aluminium alkyls' eliminations at high pressure, the rates were off by a mean factor of 18.1 in ωB97M-V, 19.8 in PBE0-D3(BJ) and 86.0 in r²SCAN-D4. As free-energy barriers, in ωB97M-V, 8 differences between them of over 0.2 eV (0.68 on average) were 29% off, and 100% had the right sign. So ωB97M-V missed our pass mark (tenfold, with differences under 50% off and 85% right in sign). No transition metal's rate was checked, nor the slowing at low pressure. These rates aren't in the simulation.", "Ru(CO)5": {"fastest_at_400_°C": "Ru(CO)5 → Ru(CO)4 + CO", "log10 of a ceiling on the calculated channels' forward rate per second at 200, 300 and 400 °C": {"ωB97M-V": [3.6, 5.0, 5.8], "PBE0-D3(BJ)": [2.6, 4.4, 5.4], "r²SCAN-D4": [2.2, 4.2, 5.2], "ωB97M(2)": [2.8, 4.5, 5.4], "CCSD(T)": [3.7, 5.1, 5.8]}}, "HCOOH": {"fastest_at_400_°C": "HCOOH → H2O + CO", "log10 of the calculated channels' forward rate per second at 200, 300 and 400 °C": {"ωB97M-V": [-18.4, -13.1, -9.4], "PBE0-D3(BJ)": [-18.0, -12.8, -9.1], "r²SCAN-D4": [-16.7, -11.7, -8.2], "ωB97M(2)": [-18.3, -13.0, -9.3], "CCSD(T)": [-18.4, -13.1, -9.3]}}}}, "simulated_growth": {"about": "Simulated every 25 °C. Growth is the metal's atoms a nm² in the last cycle, and counts from 0.15. It's unlimited, as in chemical vapour deposition, if it's over 30 or if a dose of the precursor by itself still deposits over a quarter as much after 200 to 1,900 s of it, on the shared steps, which lack any traps or routes that this cycle's add. That deposit may then still be changing, by tenfold or more. What one reactant deposits otherwise is named at about that share, and etching is a net loss of the metal. Such rates assume an endless supply of gas. Self-limited growth needn't be saturated, since the cycle may clear the residues that stop a reactant by itself. A window is where growth is self-limited, the metal's share of the deposit is within 9 at.% of the film's, the precursor doesn't go on depositing with its residues, and no foreign solid is named. One is named only if it's favoured at the end of every dose (in unlimited growth, of the precursor's), among the elements and the incomplete set of compounds, nearly all binary, that were calculated. The face also has to hold over one atom a nm² of each of its foreign elements, even if only in whole ligands, so a solid may be favoured within a window too. Of several, the one that gains most for each of its atoms is named, though another may be more stable. All four functionals put every checked deposition from a halide, a carbonyl or RuO4 too far uphill, by about half of its enthalpy's mean size, so a lack of growth, or etching, may be false even where they agree.", "doubt": "The precursor's carbon has no sink in the model's main runs, so any that stays shuts the face, and limits the growth by assumption. A lack of deposition by the precursor alone, or a window's upper end, is therefore no sign that it's stable. In the other limit, if its carbon can also become graphite with no barrier, which may be too easy, the precursor alone first goes on depositing at 75 °C in rev-vdW-DF2. Only bare C atoms and chains become graphite, so any other fragments can jam the face, and delay that by over 100 K.", "rev-vdW-DF2": {"outcomes": {"50 °C": "no growth of Ru", "75 to 100 °C": "unlimited growth", "125 to 150 °C": "unlimited growth, with solid C favoured", "175 to 225 °C": "unlimited growth", "250 to 650 °C": "unlimited growth, with solid C favoured"}, "°C": [100, 150, 200, 250, 300, 350, 400], "Ru in a cycle": [3.2, 57, 1500, 20000, 130000, 140000, 130000], "Ru from the precursor alone, with no sink for its carbon": [3.2, 57, 1500, 20000, 130000, 140000, 130000], "Ru from the precursor alone, if its residues can form solids, and its carbon graphite, with no barrier": [3.2, 57, 1500, 20000, 130000, 140000, 130000], "C left in broken ligands by its first dose": [0, 0, 0, 0, 0, 0, 0], "at_50_°C_where_the_cycles_give_no_growth": {"left_on_each_nm2": {"O*": 11, "H*": 9.3, "Ru(CO)5*": 2.7, "CO*": 1.4}, "most_limiting_step": "CO* → CO(g), in the dose and purge of Ru(CO)5. Its barrier on the bare face is 2.03 eV. Made ten times faster both ways, it raises the growth a few cycles later from 0.076 to 0.26, the most of 14 tried that pile up no residue. Over the last 20 of 200 more cycles the mean growth is 0.27 with that haste, and 0.076 without."}}, "r²SCAN+rVV10": {"outcomes": {"50 to 75 °C": "no growth of Ru, with solid RuO2 favoured", "100 °C": "no growth of Ru", "125 °C": "unlimited growth", "150 to 175 °C": "unlimited growth, with solid C favoured", "200 to 250 °C": "unlimited growth", "275 to 650 °C": "unlimited growth, with solid C favoured"}, "°C": [100, 150, 200, 250, 300, 350, 400], "Ru in a cycle": [0.079, 5.3, 100, 2000, 22000, 130000, 130000], "Ru from the precursor alone, with no sink for its carbon": [0.066, 5.2, 100, 2000, 22000, 130000, 130000], "Ru from the precursor alone, if its residues can form solids, and its carbon graphite, with no barrier": [0.066, 5.2, 100, 2000, 22000, 130000, 130000], "C left in broken ligands by its first dose": [0, 0, 0, 0, 0, 0, 0.009], "at_100_°C_where_the_cycles_give_no_growth": {"left_on_each_nm2": {"O*": 14, "H*": 9.8, "Ru(CO)5*": 2.9, "CO*": 0.34}, "most_limiting_step": "CO* → CO(g), in the dose and purge of HCOOH. Its barrier on the bare face is 2.22 eV. Made ten times faster both ways, it raises the growth a few cycles later from 0.079 to 0.54, the most of 14 tried that pile up no residue. Over the last 20 of 200 more cycles the mean growth is 0.54 with that haste, and 0.079 without."}}, "optB88-vdW": {"outcomes": {"50 to 75 °C": "unlimited growth", "100 to 300 °C": "unlimited growth, with solid C favoured", "325 to 375 °C": "unlimited growth", "400 to 650 °C": "unlimited growth, with solid C favoured"}, "°C": [100, 150, 200, 250, 300, 350, 400], "Ru in a cycle": [5.6, 210, 4700, 50000, 140000, 140000, 130000], "Ru from the precursor alone, with no sink for its carbon": [5.5, 210, 4700, 50000, 140000, 140000, 130000], "Ru from the precursor alone, if its residues can form solids, and its carbon graphite, with no barrier": [5.5, 210, 4700, 50000, 140000, 140000, 130000], "C left in broken ligands by its first dose": [0, 0, 0, 0, 0, 0, 0]}, "RPBE": {"outcomes": {"50 to 650 °C": "unlimited growth"}, "°C": [100, 150, 200, 250, 300, 350, 400], "Ru in a cycle": [770, 15000, 130000, 150000, 140000, 140000, 130000], "Ru from the precursor alone, with no sink for its carbon": [770, 15000, 130000, 150000, 140000, 140000, 130000], "Ru from the precursor alone, if its residues can form solids, and its carbon graphite, with no barrier": [770, 15000, 130000, 150000, 140000, 140000, 130000], "C left in broken ligands by its first dose": [0, 0, 0, 0, 0, 0, 0]}, "rev-vdW-DF2, if every adsorbate crowds every other": {"50 °C": "no growth of Ru", "75 to 450 °C": "unlimited growth", "475 to 650 °C": "unlimited growth, with solid C favoured"}}, "one_simulated_cycle": {"about": "Cycle 23 of rev-vdW-DF2's simulation at 75 °C, on each nm². Only the largest amounts are given.", "doses": [{"dose": "Ru(CO)5", "gases_given_off_less_taken_up": {"CO(g)": 4.1, "Ru(CO)5(g)": -0.99, "H2(g)": 0.64, "CO2(g)": 0.25}, "left_after_its_purge": {"O*": 9.6, "H*": 4.0, "CO*": 3.0, "Ru(CO)5*": 2.1, "Ru(CO)4*": 0.14}}, {"dose": "HCOOH", "gases_given_off_less_taken_up": {"HCOOH(g)": -14, "CO2(g)": 13, "H2(g)": 13, "CO(g)": 0.85, "H2O(g)": 0.74, "Ru(CO)5(g)": 0.15}, "left_after_its_purge": {"O*": 9.8, "H*": 5.3, "CO*": 4.5, "Ru(CO)5*": 1.7, "Ru(CO)4*": 0.15}}]}, "simulated_window_up_to_400_°C": {"rev-vdW-DF2": "none", "r²SCAN+rVV10": "none", "optB88-vdW": "none", "RPBE": "none", "agreement": "No functional has one.", "rev-vdW-DF2, if every adsorbate crowds every other": "none"}}